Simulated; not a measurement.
{"formula": "La2IrO5", "space_group": "I4/m", "property": "surface energy and band edges", "of": {"face": "(2 1 0)", "termination": "LaO, with IrO3 at 0.11 Å beneath it as cut"}, "method": {"name": "r²SCAN on a slab", "program": "dft", "known_error": "Magnets with a gap are untested, and on ten faces of other crystals ionisation energies were on average 0.8 eV too low in r²SCAN and 0.4 eV off in HSE06, and up to 1.7 and 1.1 too low."}, "notes": ["Those differ slightly, which adds to the error of any difference between the runs, and can by itself fail a check.", "The slab was started in the crystal's magnetic order, and no other was tried at the face.", "The band edges given are the crystal's own.", "The surface stress is rough: in our test on one face of a metal, it went from 0.8 to 1.9 N/m with the mesh and the thickness.", "The moments are sizes, for each element's outermost atoms, however deep those lie. Each is within a sphere whose radius is about 0.4 of its atom's shortest bond, so a change in that bond at the face changes the value by that alone.", "The cut breaks 13.3 La–O (2.41 to 2.58 Å) and 3.3 Ir–O (1.89 Å) bonds per nm², for the two new faces together.", "The slab's atoms weren't shaken in DFT, so any distortion that orders the orbitals at the face may have been missed. In our tests with a U on six faces whose ions have a choice of orbitals, shaking lowered two surface energies, by 12 and 23%.", "The slab is bare and stoichiometric. A learned potential (PET-OMat) chose its cut and starting positions, from which r²SCAN relaxed it, with its middle held. A reconstruction may have been missed.", "The values leave out spin–orbit coupling.", "The remaining notes are on the crystal's structure and ground state.", "The magnetic orders were compared without spin–orbit coupling, which is strong on Ir, and can change which is lowest.", "r²SCAN can choose the wrong magnetic order, or give one to a crystal that really has none."], "caution": "Some of these results are doubtful; see the notes after them.", "values": {"surface_energy_J_per_m2": 1.27, "ionisation_energy_eV": 4.17, "electron_affinity_eV": 3.85, "work_function_eV": 4.05, "gap_at_face_eV": 0.0, "tensile_surface_stress_averaged_over_directions_N_per_m": 0.6, "outer_atoms_move_out_from_slab_middle_A": {"O": -0.09, "La": {"least": -0.22, "greatest": -0.08}}, "moment_within_spheres_of_topmost_atoms_μB": {"Ir": 0.28}, "their_moment_within_spheres_in_the_crystal_μB": {"Ir": 1.03}}, "structure": {"cell": {"a": 9.074, "c": 5.841}, "sites": [["La", "8h", 0.1072, 0.3199, 0], ["Ir", "4e", 0, 0, 0.2658], ["O", "4d", 0, 0.5, 0.25], ["O", "16i", 0.0943, 0.8107, 0.2454]], "relaxed_in": "r²SCAN", "starting_structure": "a calculated one from the Open Quantum Materials Database", "slab": {"atoms": 288, "thickness_A": 18.0, "surface_cell": {"a": 11.68, "b": 21.36, "gamma": 105.9}}}, "ground_state": {"method": "r²SCAN", "program": "dft", "energy_above_hull_meV_per_atom": 28, "magnetic_order": "antiferromagnetic", "kind_of_order_is_decided_in_this_method": false}, "notes_on_the_results": {"notes": ["Relaxing moves O atoms by up to 1.6 Å, so the values are of a face that has rearranged, and may no longer end as it was cut.", "The slab has no gap. That may be because its faces have states of their own, but also because its d or f electrons have filled other orbitals than in the crystal, so all its values are doubtful.", "HSE06 wasn't run on this slab, and so gives no band edges, but it gives the crystal a gap of 0.95 eV.", "The surface stress isn't converged with thickness: a thinner slab gives 0.4 N/m.", "The final run, on a finer mesh than the relaxation's, leaves forces of up to 0.11 eV/Å, so the moves are rough.", "The remaining notes are on the crystal's structure and ground state.", "The magnetic order is undecided, since the states that were compared may fill their orbitals differently.", "A distortion to a lower symmetry strains the crystal by up to 1.3% and shifts atoms by up to 0.04 Å, which is averaged out in the structure that is given.", "The ground state's band edges weren't searched for again with spin–orbit coupling, so its gap with that may be too wide.", "Without a U, the gap in r²SCAN of a compound with moments on an open d shell can be several times too narrow."]}, "run_times": {"this_property": ["The learned potential PET-OMat, first guess at the structure, which DFT may not use (32 atoms): 21 s on 4 vCPUs (AMD EPYC).", "The learned potential PET-OMat, screening and relaxations of candidate slabs, 5 runs: from 13 s (at most 96 atoms) to 7.1 min (at most 200 atoms, 5 faces) on 16 vCPUs, summing to 24 min.", "r²SCAN relaxation in a fixed cell, 4 runs (spin-polarised, cell with vacuum): from 5.0 min (64 atoms, 12 k-points, 7 steps) to 16 min (96 atoms, 16 k-points, 11 steps) on 16 vCPUs (AMD EPYC), summing to 38 min.", "r²SCAN relaxation in a fixed cell, 3 runs (spin-polarised, cell with vacuum): from 33 min (192 atoms, 4 k-points, 32 steps) to 40 min (288 atoms, 8 k-points, 11 steps) on 32 vCPUs (AMD EPYC), summing to 1.8 h.", "r²SCAN single point, 9 runs (spin-polarised): from 59 s (64 atoms, 6 k-points, cell with vacuum) to 13 min (32 atoms, 495 k-points) on 16 vCPUs (AMD EPYC), summing to 37 min.", "r²SCAN single point, 2 runs (15 k-points, spin-polarised, cell with vacuum): 48 min (192 atoms) and 61 min (288 atoms) on 32 vCPUs.", "r²SCAN single point with band energies, 4 runs (spin-polarised): from 36 s (32 atoms, 18 k-points, bands at 1 k-point) to 10 min (96 atoms, 20 k-points, bands at 20 k-points, cell with vacuum) on 16 vCPUs (AMD EPYC), summing to 19 min.", "r²SCAN single point with band energies (288 atoms, 15 k-points, bands at 10 k-points, spin-polarised, cell with vacuum): 79 min on 32 vCPUs (Intel Xeon).", "HSE06 single point with band energies (32 atoms, 18 k-points, bands at 4 k-points, spin-polarised): 4.2 min on 16 vCPUs (AMD EPYC).", "PBEsol+U single point, 2 runs (32 atoms, 6 k-points, spin-polarised): 22 to 44 s each on 4 vCPUs (Intel Xeon).", "PBEsol+U single point, 2 runs (32 atoms, 6 k-points, spin-polarised): 13 to 17 s each on 16 vCPUs.", "PBEsol+U search for the lowest filling of the orbitals (32 atoms, 6 k-points, spin-polarised, light settings): 1.8 min on 16 vCPUs (AMD EPYC).", "HSE06 single point with band energies (32 atoms, 18 k-points, bands at 4 k-points, spin-polarised): 25 min on 16 vCPUs (AMD EPYC).", "HSE06 single point, with its SCF unconverged (64 atoms, 9 k-points, spin-polarised, cell with vacuum): 23 min on 16 vCPUs (AMD EPYC).", "HSE06 single point, unfinished (64 atoms, 9 k-points, spin-polarised, cell with vacuum): 6.6 h on 16 vCPUs (AMD EPYC).", "HSE06 single point (64 atoms, 6 k-points, spin-polarised, cell with vacuum): 2.0 h on 32 vCPUs (AMD EPYC).", "Together these used 373 vCPU-hours.", "These runs were for 3 cuts of its faces together."]}}